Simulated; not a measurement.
{"series": "Al(N(CH3)2)3* + RuCl2(CO)3* → Al(N(CH3)2)3Cl* + RuCl(CO)3*, on the clean faces of conductors", "what_changes": "the face", "about": "These values are gathered from the members' own records, and the series may have further members that aren't given here. A pair of members is compared in the methods that have both. The methods disagree on it if two put it in opposite orders, each by more than any stated margin, and it's otherwise too close to tell if one is within that margin. Signs are counted likewise. A percentage is null where the mean size is within the margin. Agreement between methods doesn't show that they're right.", "quantities": [{"quantity": "the reaction's energy, in eV", "methods_and_checks": ["Plane-wave PAW DFT. rev-vdW-DF2 made the structures and vibrations, from starts that learned potentials proposed, and r²SCAN+rVV10, optB88-vdW and RPBE are single points on those structures. optB88-vdW is close kin to rev-vdW-DF2, so their agreement shows little, and RPBE has no dispersion, so it binds large fragments too weakly. A star marks what is adsorbed. Each fragment is alone in its cell on a clean face, where a film that grows is crowded and rough. Energies are electronic, with no zero-point energy unless they say so. Against 9 binding energies of H, O and small molecules on Ru, Rh and Ir, derived from measurements, the mean absolute error was 0.33 eV (29% of the mean size) in rev-vdW-DF2, 0.49 (43%) in r²SCAN+rVV10, 0.33 (29%) in optB88-vdW and 0.29 (25%) in RPBE. In rev-vdW-DF2, all of them were too strong. RPBE's error is mostly that of NH₃ and two alkanes, which it binds too weakly or not at all. In rev-vdW-DF2, 7 differences between them of over 0.2 eV (0.61 on average) were 25% off, and 100% had the right sign. So rev-vdW-DF2 missed our pass mark (0.2 eV and 25%, with differences under 50% off and 85% right in sign). Trends between faces are barely tested. No measured case had a halogen, a precursor or a large ligand, or was on Mo or a compound. In all 26 whole reactions that were checked against tabulated enthalpies (of metal halides, carbonyls and RuO₄), all four methods put the way from the gaseous precursor to the film too far uphill, by a mean 1.6 to 1.9 eV a molecule (47% to 57% of the mean size). Their spread doesn't show this error, and how it's shared among the steps is unknown."], "members": [{"member": "RuAl(100)", "rev-vdW-DF2": -0.9, "r²SCAN+rVV10": -0.93, "optB88-vdW": -0.79, "RPBE": -0.32}, {"member": "RuAl(110)", "rev-vdW-DF2": -0.44, "r²SCAN+rVV10": -0.52, "optB88-vdW": -0.47, "RPBE": -0.07}], "agreement": {"margin": 0.05, "all methods but RPBE": {"on_each_member's_sign": {"agree": 2, "disagree": 0}, "on_each_pair's_order": {"agree": 1, "disagree": 0}}, "all methods": {"on_each_member's_sign": {"agree": 2, "disagree": 0}, "on_each_pair's_order": {"agree": 1, "disagree": 0}}, "r²SCAN+rVV10 against rev-vdW-DF2": {"on_each_member's_sign": {"agree": 2, "disagree": 0}, "on_each_pair's_order": {"agree": 1, "disagree": 0}, "mean_difference": -0.055, "mean_absolute_difference_as_percent_of_the_mean_size": 8.2, "mean_absolute_difference_in_changes_between_members_as_percent_of_their_mean_size": 10.9}, "optB88-vdW against rev-vdW-DF2": {"on_each_member's_sign": {"agree": 2, "disagree": 0}, "on_each_pair's_order": {"agree": 1, "disagree": 0}, "mean_difference": 0.04, "mean_absolute_difference_as_percent_of_the_mean_size": 10.4, "mean_absolute_difference_in_changes_between_members_as_percent_of_their_mean_size": 30.4}, "RPBE against rev-vdW-DF2": {"on_each_member's_sign": {"agree": 2, "disagree": 0}, "on_each_pair's_order": {"agree": 1, "disagree": 0}, "mean_difference": 0.475, "mean_absolute_difference_as_percent_of_the_mean_size": 70.9, "mean_absolute_difference_in_changes_between_members_as_percent_of_their_mean_size": 45.7}}}, {"quantity": "the barrier, as the rise from the reactants to the highest of them, the top and the products, in eV", "methods_and_checks": ["Plane-wave PAW DFT. rev-vdW-DF2 made the structures and vibrations, from starts that learned potentials proposed, and r²SCAN+rVV10, optB88-vdW and RPBE are single points on those structures. optB88-vdW is close kin to rev-vdW-DF2, so their agreement shows little, and RPBE has no dispersion, so it binds large fragments too weakly. A star marks what is adsorbed. Each fragment is alone in its cell on a clean face, where a film that grows is crowded and rough. Energies are electronic, with no zero-point energy unless they say so. Against 15 barriers of small molecules on Ru, Rh, Ir and NiAl, derived from measurements (three are those of functionals that match molecular beams, one of them RPBE), the mean absolute error was 0.41 eV (46% of the mean size) in rev-vdW-DF2, 0.50 (55%) in r²SCAN+rVV10, 0.35 (39%) in optB88-vdW and 0.16 (18%) in RPBE. On average rev-vdW-DF2 put the 7 from the gas 0.56 eV (77%) too low, the 5 splittings on the surface 0.29 eV (31%) too low and the 3 recombinations 0.28 eV (22%) too high. In rev-vdW-DF2, 29 differences between them of over 0.2 eV (0.87 on average) were 58% off, and 86% had the right sign. So rev-vdW-DF2 missed our pass mark (0.2 eV and 25%, with differences under 50% off and 85% right in sign). RPBE met it. Trends between faces are barely tested. No measured case had a halogen, a precursor or a large ligand, or was on Mo or a silicide. In all 26 whole reactions that were checked against tabulated enthalpies (of metal halides, carbonyls and RuO₄), all four methods put the way from the gaseous precursor to the film too far uphill, by a mean 1.6 to 1.9 eV a molecule (47% to 57% of the mean size). Their spread doesn't show this error, and how it's shared among the steps is unknown."], "members": [{"member": "RuAl(100)", "note": "Further bonds part past its top. ", "rev-vdW-DF2": 1.06, "r²SCAN+rVV10": 1.18, "optB88-vdW": 0.99, "RPBE": 1.53}, {"member": "RuAl(110)", "rev-vdW-DF2": 1.53, "r²SCAN+rVV10": 1.56, "optB88-vdW": 1.45, "RPBE": 1.98}], "agreement": {"margin": 0.05, "all methods but RPBE": {"on_each_member's_sign": {"agree": 2, "disagree": 0}, "on_each_pair's_order": {"agree": 1, "disagree": 0}}, "all methods": {"on_each_member's_sign": {"agree": 2, "disagree": 0}, "on_each_pair's_order": {"agree": 1, "disagree": 0}}, "r²SCAN+rVV10 against rev-vdW-DF2": {"on_each_member's_sign": {"agree": 2, "disagree": 0}, "on_each_pair's_order": {"agree": 1, "disagree": 0}, "mean_difference": 0.075, "mean_absolute_difference_as_percent_of_the_mean_size": 5.8, "mean_absolute_difference_in_changes_between_members_as_percent_of_their_mean_size": 19.1}, "optB88-vdW against rev-vdW-DF2": {"on_each_member's_sign": {"agree": 2, "disagree": 0}, "on_each_pair's_order": {"agree": 1, "disagree": 0}, "mean_difference": -0.075, "mean_absolute_difference_as_percent_of_the_mean_size": 5.8, "mean_absolute_difference_in_changes_between_members_as_percent_of_their_mean_size": 2.1}, "RPBE against rev-vdW-DF2": {"on_each_member's_sign": {"agree": 2, "disagree": 0}, "on_each_pair's_order": {"agree": 1, "disagree": 0}, "mean_difference": 0.46, "mean_absolute_difference_as_percent_of_the_mean_size": 35.5, "mean_absolute_difference_in_changes_between_members_as_percent_of_their_mean_size": 4.3}}}]}